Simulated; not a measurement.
{"formula": "V2GaC", "space_group": "P6_3/mmc", "property": "surface energy and work function", "of": {"face": "(0 0 0 1)", "terminations": ["Ga, with V at 2.10 Å beneath it as cut", "V, with C at 1.10 Å beneath it as cut"]}, "method": {"name": "r²SCAN on a slab", "program": "dft", "known_error": "In our r²SCAN tests, work functions were 0.2 eV too low on average and up to 0.7 (37 faces of 16 crystals), and five elements' mean surface energies within 21% of measurement; compounds' are untested."}, "notes": ["The surface stress is rough: in our test on one face of a metal, it went from 0.8 to 1.9 N/m with the mesh and the thickness.", "The cut breaks 40.7 V–Ga (2.69 Å) bonds per nm², for the two new faces together.", "The slab's two sides differ, so its energy and stress are their means, and any pair of numbers is in the order of the terminations.", "The slab is bare and stoichiometric. A learned potential (PET-OMat) chose its cut and starting positions, from which r²SCAN relaxed it, with its middle held. A reconstruction may have been missed, and no other thickness was tried."], "structure": {"cell": {"a": 2.917, "c": 12.777}, "sites": [["V", "4f", "1/3", "2/3", 0.586], ["Ga", "2c", "1/3", "2/3", 0.25], ["C", "2a", 0, 0, 0]], "relaxed_in": "r²SCAN", "starting_structure": "a calculated one from the Materials Project", "slab": {"atoms": 8, "thickness_A": 12.8, "surface_cell": {"a": 2.92, "b": 2.92, "gamma": 120.0}}}, "values": {"mean_surface_energy_J_per_m2": 2.47, "work_function_eV": [4.3, 4.75], "mean_tensile_surface_stress_averaged_over_directions_N_per_m": 1.5, "outer_atoms_move_out_from_slab_middle_A": [{"Ga": 0.02}, {"V": -0.04}]}, "ground_state": {"method": "r²SCAN", "program": "dft", "energy_above_hull_meV_per_atom": 0, "magnetic_order": "none"}, "run_times": {"this_property": ["The learned potential PET-OMat, first guess at the structure, which DFT may not use (8 atoms): 13 s on 4 vCPUs (AMD EPYC).", "The learned potential PET-OMat, screening and relaxations of candidate slabs, 3 runs (at most 112 atoms): from 87 s (1 face) to 3.4 min (13 faces) on 16 vCPUs (AMD EPYC), summing to 6.8 min.", "r²SCAN relaxation in a fixed cell (8 atoms, 169 k-points, cell with vacuum, 4 steps): 54 s on 4 vCPUs (Intel Xeon).", "r²SCAN relaxation in a fixed cell, 4 runs (cell with vacuum): from 2.2 min to 9.9 min (both of those: 40 atoms, 39 k-points, 4 steps) on 16 vCPUs, summing to 29 min.", "r²SCAN single point, 4 runs (8 atoms): from 25 s (361 k-points, cell with vacuum) to 4.0 min (2,565 k-points) on 4 vCPUs (Intel Xeon), summing to 7.0 min.", "r²SCAN single point, 6 runs: from 37 s (16 atoms, 1,300 k-points) to 12 min (80 atoms, 50 k-points, cell with vacuum) on 16 vCPUs, summing to 20 min.", "Together these used 15 vCPU-hours.", "These runs were for 5 cuts of its faces together."]}}